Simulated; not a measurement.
{"step": "Ti(C6H6)2* → Ti(C6H6)* + C6H6*", "covered_by": "I*, 10 in the cell, or 5.5 a nm²", "abbreviations": {"C6H6": "benzene, C6H6"}, "face": "C54-TiSi₂(111)", "about": "Part of a network of reactions for the thermal atomic layer deposition of TiSi2 on itself. The slab was cut from the crystal at rev-vdW-DF2's lattice (a = 4.805, b = 8.267, c = 8.541 Å), and is 6.9 Å thick, with its lowest 42% of atoms held and Si outermost. In rev-vdW-DF2 it had the lowest surface energy of 26 endings of 9 low-index faces that aren't polar, each in its smallest cell, at chemical potentials midway between those of the film's equilibria with its two neighbouring solids. In rev-vdW-DF2's tests of this slab with Cl, CO and an adatom, a finer k-mesh than the energies' moved an energy of adsorption by up to 0.01 eV (1.1%), a wider cell (where the site was the same) by 0.006 eV (0.5%), and more held layers by 0.04 eV (3.5%), where the percentages are of those energies' mean size. The film is taken to be this form of the crystal, though it may grow in another, or be amorphous.", "method": "Plane-wave PAW DFT in our DFT code. rev-vdW-DF2 made the structures and vibrations, from starts that learned potentials proposed, and r²SCAN+rVV10, optB88-vdW and RPBE are single points on those structures. optB88-vdW is close kin to rev-vdW-DF2, so their agreement shows little. RPBE has no dispersion, so it binds large fragments too weakly, to the slab and to each other. A star marks what is adsorbed. Energies are electronic, with no zero-point energy unless they say so. PET-MAD ran with D3 dispersion. The slab is Ti32Si64, with its lowest 40 atoms held, in a cell of 1.82 nm² by 27.5 Å, with a dipole correction. Its k-mesh is 2×2 shifted for structures and 2×2 shifted for energies, which are extrapolated from a Gaussian smearing of 0.2 eV. Each energy had a search for lower electronic states. rev-vdW-DF2's also tested for a magnet, and the other methods have spin only where it found one. In a bond or a structure the slab's atoms are marked (s) and the layer's (l), and z is from the slab's highest atom under the layer alone. Atoms count as bonded within 1.22 times the sum of their covalent radii plus 0.1 Å, and hollows of different stacking aren't told apart. Wavenumbers are with the slab held still, so by the reduced mass the stretch of a bond to one of its atoms is too low, by up to about half where that atom is much the lighter. The layer is held still too, so the stretch of a heavy atom's bond to one of its light atoms can be several times too low. The layer's copies are spectators, and whatever the equation names is added to them. Every structure has that same count, which stay whole on the slab but are arranged anew, and its energy is taken against the layer alone, as its own search arranged it, which needn't be the lowest way. What is added can squeeze the spectators into the rest of a small cell, which can cost more than on a wide face at this coverage. Only a metal atom that is added, bare or in a complex, may bond to spectators, and not if one of its ligands is their like. Any other bond to one counts as another species, and so as another step. Whether such a layer would form, or last at a process's temperature, isn't tested here. Each reactant and product is at its lowest found, in a cell of its own with the whole layer. But Ti(C6H6)2* was sought by landing the free molecule, so a lower form may lie behind a barrier. A path may pass through such a form, and the values still count from the given one.", "the_layer_alone_in_rev-vdW-DF2": {"copies_by_their_bonds": {"I to 1 Si and 1 Ti": 8, "I to 1 Si": 2}, "it_rebuilds_the_face": "It moves atoms of the slab by up to about 0.8 Å."}, "search": "The learned potential PET-MAD began 32 scans, tried tops in 32 further arrangements of the spectators, and refined the lowest. DFT tried 1 of its lowest paths, and a lower one may exist. Moves between sites, of the spectators too, are taken to be faster than the step.", "known_errors": ["Against 15 barriers of small molecules on Ru, Rh, Ir and NiAl, derived from measurements (three are those of functionals that match molecular beams, one of them RPBE), the mean absolute error was 0.41 eV (46% of the mean size) in rev-vdW-DF2, 0.50 (55%) in r²SCAN+rVV10, 0.35 (39%) in optB88-vdW and 0.16 (18%) in RPBE. On average rev-vdW-DF2 put the 7 from the gas 0.56 eV (77%) too low, the 5 splittings on the surface 0.29 eV (31%) too low and the 3 recombinations 0.28 eV (22%) too high. In rev-vdW-DF2, 29 differences between them of over 0.2 eV (0.87 on average) were 58% off, and 86% had the right sign. So rev-vdW-DF2 missed our pass mark (0.2 eV and 25%, with differences under 50% off and 85% right in sign). RPBE met it. Trends between faces are barely tested. No measured case had a halogen, a precursor or a large ligand, or was on Mo or a silicide.", "In all 26 whole reactions that were checked against tabulated enthalpies (of metal halides, carbonyls and RuO₄), all four methods put the way from the gaseous precursor to the film too far uphill, by a mean 1.6 to 1.9 eV a molecule (47% to 57% of the mean size). Their spread doesn't show this error, and how it's shared among the steps is unknown.", "That check is of clean faces. Among spectators only two values were checked, water's binding among O on Ru and CO's barrier to burning among O on Rh (with 0.44 of a layer, against the measured 0.5), and the mean absolute error was 0.18 eV (20% of the mean size) in rev-vdW-DF2, 0.33 (37%) in r²SCAN+rVV10, 0.18 (21%) in optB88-vdW and 0.27 (30%) in RPBE. These are too few for a pass.", "A lower arrangement may exist. A fragment that is no step's reactant has seldom had such a start.", "Of 161 random states and tops on covered faces, a search twice as long from another seed found one lower by over 0.1 eV for 29 (18%), by 1.12 eV at most, and only a higher one for 25. It found one for 1 of the 2 that had none.", "In 14 random cases with no spin in the narrower cells, VASP's r²SCAN+rVV10 gave the saddles' heights over their two ends within 0.008 eV of this program's on average (1.0% of their mean size), and 0.04 eV at worst."], "outcome": "The top is a saddle that was converged on DFT's forces, with a negative curvature along its mode. DFT relaxations from its two sides gave the structures before and after it. Those could stop at 0.05 eV/Å, so either may be a shelf and no true minimum. It's the highest point of a path of several stages, not all of which DFT followed. The reactants are still whole on both sides of this saddle, so it only changes how they're bound. A further search went on from there towards the products, and its top lies 0.14 eV lower in rev-vdW-DF2, though that is no converged saddle.", "top_above_the_reactants_eV": {"covered": {"rev-vdW-DF2": 0.36, "r²SCAN+rVV10": 0.29, "optB88-vdW": 0.29, "RPBE": 0.17, "range": "0.19 eV, 68% of their mean size (0.07 eV without RPBE)"}, "clean": {"rev-vdW-DF2": 0.8, "r²SCAN+rVV10": 0.65, "optB88-vdW": 0.72, "RPBE": 0.62}}, "top_above_the_free_molecule_eV": {"covered": {"rev-vdW-DF2": -0.81, "r²SCAN+rVV10": -1.22, "optB88-vdW": -1.13, "RPBE": 0.38, "range": "1.60 eV, 181% of their mean size (0.41 eV without RPBE)", "signs": "differ, but only by RPBE's"}, "clean": {"rev-vdW-DF2": -0.26, "r²SCAN+rVV10": -0.51, "optB88-vdW": -0.44, "RPBE": 0.86}}, "rise_of_the_top_from_the_clean_face_eV": {"rev-vdW-DF2": -0.56, "r²SCAN+rVV10": -0.71, "optB88-vdW": -0.69, "RPBE": -0.48, "range": "0.23 eV, 38% of their mean size (0.15 eV without RPBE)", "signs": "agree"}, "rates": {"about": "By transition-state theory, at kT/h over the highest in free energy of the top and the two sides, with no tunnelling, diffusion or count of equivalent paths. Where two fragments meet, a constant is per site, and is to be multiplied by both coverages. The adsorbate's atoms vibrate harmonically on a rigid slab, with imaginary modes and those under 50 cm⁻¹ raised to that, which understates the entropy of what is loosely bound. They leave out the layer's own vibrations and the entropy of its arrangements. The products apart have no energy here, so no rise to them is counted.", "°C": [200, 300, 400], "forward": {"rev-vdW-DF2_zero_point_change_to_the_top_eV": -0.03, "rev-vdW-DF2_prefactor_over_the_top_at_300_°C_per_s": "6.7e+12", "log10_rate_constant_per_s": {"rev-vdW-DF2": [9.3, 9.9, 10.4], "r²SCAN+rVV10": [10.1, 10.6, 11.0], "optB88-vdW": [10.0, 10.5, 10.9], "RPBE": [11.3, 11.6, 11.8], "range": [2.0, 1.7, 1.4], "range_without_RPBE": [0.8, 0.7, 0.6]}}, "from_the_gas": {"about": "Of an ideal gas that is trapped at every collision, and then either leaves or takes this step, on 15 sites a nm². It assumes a free way to where the path begins, which may be a ready hole in the layer, so the real chance may be orders of magnitude lower.", "collisions_per_site_and_s_at_10_Pa": [5700.0, 5100.0, 4700.0], "log10_chance_per_collision_if_the_way_in_is_free": {"rev-vdW-DF2": [0.0, 0.0, -0.2], "r²SCAN+rVV10": [0.0, 0.0, 0.0], "optB88-vdW": [0.0, 0.0, 0.0], "RPBE": [-10.4, -9.4, -8.6], "range": [10.4, 9.4, 8.6], "range_without_RPBE": [0.0, 0.0, 0.2]}}}, "in_rev-vdW-DF2": {"apart": {"Ti(C6H6)2*": "it lies clear of the slab; Ti to a spectator's I (×2)"}, "along_the_path": {"before": {"eV_against_the_top_on_the_structures_mesh": -0.35, "parting_Ti1–C14_Å": 2.44, "bonded": "it lies clear of the slab; Ti to a spectator's I (×2)"}, "top": {"eV_against_the_top_on_the_structures_mesh": 0.0, "parting_Ti1–C14_Å": 2.42, "bonded": "it lies clear of the slab; Ti to a spectator's I (×2)"}, "after": {"eV_against_the_top_on_the_structures_mesh": -0.19, "parting_Ti1–C14_Å": 2.65, "bonded": "it lies clear of the slab; Ti to a spectator's I (×2)"}}, "at_the_top": {"bonds_to_the_slab_Å": "none, and the nearest contact is 3.03 Å", "own_bonds_Å": {"Ti1–C2": 2.41, "Ti1–C4": 2.27, "C2–C4": 1.43, "Ti1–C6": 2.4, "C4–C6": 1.44, "Ti1–C8": 2.38, "C6–C8": 1.39, "Ti1–C10": 2.26, "C8–C10": 1.44, "Ti1–C12": 2.41, "C2–C12": 1.39, "C10–C12": 1.43, "Ti1–C14": 2.42, "Ti1–C16": 2.53, "C14–C16": 1.41, "C16–C18": 1.4, "C18–C20": 1.4, "C20–C22": 1.4, "Ti1–C24": 2.66, "C14–C24": 1.41, "C22–C24": 1.4}, "bader_charge_e": 0.96, "bader_charges_e": {"Ti1": 1.44, "C2": -0.1, "C4": -0.18, "C6": -0.09, "C8": -0.1, "C10": -0.18, "C12": -0.1, "C14": -0.14, "C16": -0.1, "C18": -0.04, "C20": -0.03, "C22": -0.04, "C24": -0.07}, "work_function_eV": {"the_layer_alone": 5.04, "with_it": 3.62}, "moment_of_the_cell_μB": 0.5, "wavenumbers_cm-1": "115i 48 66 75 78 86 90 123 135 163 175 209 262 294 313 382 398 400 422 573 585 591 593 612 663 708 744 784 838 846 851 855 927 943 954 956 958 969 970 977 999 1002 1012 1019 1029 1094 1132 1141 1149 1153 1159 1313 1330 1337 1339 1402 1422 1451 1452 1458 1528 1536 1546 3080 3082 3086 3088 3091 3094 3099 3102 3102 3111 3117 3127", "to_the_nearest_spectators_Å": ["Ti1–I(l) 2.83", "Ti1–I(l) 2.89", "H17–I(l) 3.10"], "structure_Å": "Ti1 0.00 0.00 4.05; C2 0.58 -0.18 6.38; H3 0.07 0.23 7.25; C4 1.49 0.64 5.64; H5 1.74 1.64 5.98; C6 2.31 -0.03 4.67; H7 3.14 0.51 4.21; C8 1.99 -1.29 4.22; H9 2.57 -1.74 3.41; C10 0.84 -1.98 4.74; H11 0.59 -2.98 4.39; C12 0.27 -1.46 5.94; H13 -0.50 -2.04 6.46; C14 -2.08 0.92 3.21; H15 -1.96 1.31 2.19; C16 -1.80 1.75 4.32; H17 -1.46 2.77 4.15; C18 -2.03 1.27 5.61; H19 -1.83 1.93 6.47; C20 -2.53 -0.02 5.82; H21 -2.70 -0.38 6.83; C22 -2.76 -0.86 4.72; H23 -3.13 -1.88 4.87; C24 -2.55 -0.39 3.42; H25 -2.79 -1.03 2.57; I(l) 1.14 2.04 2.47; I(l) 0.06 -1.46 1.55; I(l) -2.01 4.52 1.65"}}, "notes": ["Ti(C6H6)2* is bound differently on the clean face (Ti to 1 Si), so the two faces' values are of unlike states.", "On the clean face, the saddle's mode hardly changes the reacting Ti–C distance, so it's mainly another motion, such as a turn, a slide or an approach to the slab.", "The two faces' tops are bound in unlike ways, so their difference includes a change of path.", "In RPBE the reactant lies above the free molecule at this structure, so barriers and rates from that state mean little there."], "run_times": ["a search for a fragment's layers with the learned potential PET-MAD (116 atoms): 2,469 s on 16 vCPUs (AMD EPYC).", "anneals by molecular dynamics, and relaxations with a learned potential, and not DFT (106 atoms): 65 s on one shared H100.", "relaxations with a learned potential, and not DFT (106 atoms): 1 s on one shared H100.", "rev-vdW-DF2 relaxation of a slab in our DFT code, 5 runs (106 atoms): 126 to 226 s each on 16 vCPUs (AMD EPYC, Intel Xeon).", "rev-vdW-DF2 single point on a slab in our DFT code, with a search for lower electronic states, 4 runs (106 to 131 atoms): 34 to 689 s each on 16 vCPUs (AMD EPYC, Intel Xeon).", "a search for a fragment's poses with the learned potential PET-MAD (121 atoms): 1,454 s on 16 vCPUs (AMD EPYC).", "a search for a step's saddles with the learned potential PET-MAD, 3 runs (121 to 131 atoms): 2,450 to 6,050 s each on 16 vCPUs (AMD EPYC, Intel Xeon).", "a search for a fragment's poses among spectators with the learned potential PET-MAD (131 atoms): 825 s on 16 vCPUs (AMD EPYC).", "rev-vdW-DF2 search for a saddle and its ends in our DFT code, with the learned potential PET-MAD choosing the steps, 2 runs (131 atoms): 2,683 to 23,899 s each on 16 vCPUs (AMD EPYC, Intel Xeon).", "r²SCAN+rVV10 single point on a slab in our DFT code, with a search for lower electronic states, 2 runs (106 to 131 atoms): 117 to 540 s each on 16 vCPUs (AMD EPYC, Intel Xeon).", "optB88-vdW single point on a slab in our DFT code, with a search for lower electronic states, 2 runs (106 to 131 atoms): 46 to 532 s each on 16 vCPUs (AMD EPYC, Intel Xeon).", "RPBE single point on a slab in our DFT code, with a search for lower electronic states, 2 runs (106 to 131 atoms): 28 to 217 s each on 16 vCPUs (AMD EPYC, Intel Xeon).", "rev-vdW-DF2 force constants of an adsorbate by finite differences in our DFT code, 5 runs (131 atoms): 1,934 to 6,103 s each on 16 vCPUs (Intel Xeon)."]}